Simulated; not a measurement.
{"series": "surface segregation, as the face changes (dopant: O; its sublattice: anion sites; crystal: GaN; cover: none)", "what_changes": "the face", "about": "These values are gathered from the members' own records, and the series may have further members that aren't given here. A pair of members is compared in the methods that have both. The methods disagree on it if two put it in opposite orders, each by more than any stated margin, and it's otherwise too close to tell if one is within that margin. Signs are counted likewise. A percentage is null where the mean size is within the margin. Agreement between methods doesn't show that they're right.", "quantities": [{"quantity": "the segregation energy from a deep layer to the lowest site in the outermost layer of the atoms that it replaces, with any cover left in place, in eV", "methods_and_checks": ["Plane-wave PAW DFT on slabs in the DFT code, with no zero-point terms. The structures were relaxed with r²SCAN+rVV10, and any other method is a single point on those. This sort of step missed our check against measurements. Against 6 measured segregation enthalpies on Si(001) and Ge(001), r²SCAN+rVV10 was off by 0.29 eV on average (53% of their mean size), and too low in 4. On the same structures the error was 0.30 eV (53%) in HSE06-D3(BJ), 0.26 eV (47%) in rev-vdW-DF2, 0.28 eV (51%) in RPBE. Of 9 differences over 0.3 eV between those cases, r²SCAN+rVV10 had the right sign in 8, and was off by 0.39 eV (72%) on average. The references are all one laboratory's, from growth that may not have reached equilibrium, and no compound was checked. RPBE has no dispersion term, so can put a state that dispersion binds, as it does a large adsorbed molecule, far too high. The methods' agreement is therefore also counted without it. "], "members": [{"member": "(000-1)-2×2 with metal adatoms", "note": "Its own record lists a doubt. Its deep reference's carrier is trapped far from the dopant, so the value depends on that depth.", "r²SCAN+rVV10": -1.08, "HSE06-D3(BJ)": -1.11, "rev-vdW-DF2": -1.09, "RPBE": -1.11}, {"member": "(0001)-2×2 with metal adatoms", "note": "Its own record lists a doubt.", "r²SCAN+rVV10": -1.53, "HSE06-D3(BJ)": -1.75, "rev-vdW-DF2": -1.25, "RPBE": -1.29}, {"member": "(10-10)", "note": "Its own record lists a doubt. Its deep reference's carrier is trapped far from the dopant, so the value depends on that depth.", "r²SCAN+rVV10": -1.82, "HSE06-D3(BJ)": -1.96, "rev-vdW-DF2": -1.64, "RPBE": -1.62}, {"member": "(11-20)", "note": "Its own record lists a doubt. On a finer k-mesh, r²SCAN+rVV10 gives -1.27 eV. The program warned of one of its states in HSE06-D3(BJ).", "r²SCAN+rVV10": -1.41, "HSE06-D3(BJ)": -1.62, "rev-vdW-DF2": -1.09, "RPBE": -1.05}], "agreement": {"margin": 0.03, "all methods but RPBE": {"on_each_member's_sign": {"agree": 4, "disagree": 0}, "on_each_pair's_order": {"agree": 5, "disagree": 0, "too_close_to_tell": 1}}, "all methods": {"on_each_member's_sign": {"agree": 4, "disagree": 0}, "on_each_pair's_order": {"agree": 5, "disagree": 1}}, "HSE06-D3(BJ) against r²SCAN+rVV10": {"on_each_member's_sign": {"agree": 4, "disagree": 0}, "on_each_pair's_order": {"agree": 6, "disagree": 0}, "mean_difference": -0.15, "mean_absolute_difference_as_percent_of_the_mean_size": 10.3, "mean_absolute_difference_in_changes_between_members_as_percent_of_their_mean_size": 27.4}, "rev-vdW-DF2 against r²SCAN+rVV10": {"on_each_member's_sign": {"agree": 4, "disagree": 0}, "on_each_pair's_order": {"agree": 5, "disagree": 0, "too_close_to_tell": 1}, "mean_difference": 0.193, "mean_absolute_difference_as_percent_of_the_mean_size": 13.5, "mean_absolute_difference_in_changes_between_members_as_percent_of_their_mean_size": 46.6}, "RPBE against r²SCAN+rVV10": {"on_each_member's_sign": {"agree": 4, "disagree": 0}, "on_each_pair's_order": {"agree": 5, "disagree": 1}, "mean_difference": 0.192, "mean_absolute_difference_as_percent_of_the_mean_size": 14.2, "mean_absolute_difference_in_changes_between_members_as_percent_of_their_mean_size": 51.7}}}, {"quantity": "the segregation energy from a deep layer to the lowest site in the second outermost layer of the atoms that it replaces, with any cover left in place, in eV", "methods_and_checks": ["Plane-wave PAW DFT on slabs in the DFT code, with no zero-point terms. The structures were relaxed with r²SCAN+rVV10, and any other method is a single point on those. This sort of step missed our check against measurements. Against 6 measured segregation enthalpies on Si(001) and Ge(001), r²SCAN+rVV10 was off by 0.29 eV on average (53% of their mean size), and too low in 4. On the same structures the error was 0.30 eV (53%) in HSE06-D3(BJ), 0.26 eV (47%) in rev-vdW-DF2, 0.28 eV (51%) in RPBE. Of 9 differences over 0.3 eV between those cases, r²SCAN+rVV10 had the right sign in 8, and was off by 0.39 eV (72%) on average. The references are all one laboratory's, from growth that may not have reached equilibrium, and no compound was checked. RPBE has no dispersion term, so can put a state that dispersion binds, as it does a large adsorbed molecule, far too high. The methods' agreement is therefore also counted without it. "], "members": [{"member": "(000-1)-2×2 with metal adatoms", "note": "Its own record lists a doubt. Its deep reference's carrier is trapped far from the dopant, so the value depends on that depth.", "r²SCAN+rVV10": -0.33, "HSE06-D3(BJ)": -0.3, "rev-vdW-DF2": -0.46, "RPBE": -0.62}, {"member": "(0001)-2×2 with metal adatoms", "note": "Its own record lists a doubt.", "r²SCAN+rVV10": -0.26, "HSE06-D3(BJ)": -0.31, "rev-vdW-DF2": -0.23, "RPBE": -0.21}, {"member": "(10-10)", "note": "Its own record lists a doubt. Its deep reference's carrier is trapped far from the dopant, so the value depends on that depth.", "r²SCAN+rVV10": -0.5, "HSE06-D3(BJ)": -0.57, "rev-vdW-DF2": -0.44, "RPBE": -0.42}, {"member": "(11-20)", "note": "Its own record lists a doubt. On a finer k-mesh, r²SCAN+rVV10 gives -0.66 eV. The program warned of one of its states in HSE06-D3(BJ).", "r²SCAN+rVV10": -0.8, "HSE06-D3(BJ)": -0.97, "rev-vdW-DF2": -0.56, "RPBE": -0.6}], "agreement": {"margin": 0.03, "all methods but RPBE": {"on_each_member's_sign": {"agree": 4, "disagree": 0}, "on_each_pair's_order": {"agree": 4, "disagree": 0, "too_close_to_tell": 2}}, "all methods": {"on_each_member's_sign": {"agree": 4, "disagree": 0}, "on_each_pair's_order": {"agree": 3, "disagree": 1, "too_close_to_tell": 2}}, "HSE06-D3(BJ) against r²SCAN+rVV10": {"on_each_member's_sign": {"agree": 4, "disagree": 0}, "on_each_pair's_order": {"agree": 5, "disagree": 0, "too_close_to_tell": 1}, "mean_difference": -0.065, "mean_absolute_difference_as_percent_of_the_mean_size": 16.9, "mean_absolute_difference_in_changes_between_members_as_percent_of_their_mean_size": 34.6}, "rev-vdW-DF2 against r²SCAN+rVV10": {"on_each_member's_sign": {"agree": 4, "disagree": 0}, "on_each_pair's_order": {"agree": 5, "disagree": 0, "too_close_to_tell": 1}, "mean_difference": 0.05, "mean_absolute_difference_as_percent_of_the_mean_size": 24.3, "mean_absolute_difference_in_changes_between_members_as_percent_of_their_mean_size": 63.7}, "RPBE against r²SCAN+rVV10": {"on_each_member's_sign": {"agree": 4, "disagree": 0}, "on_each_pair's_order": {"agree": 4, "disagree": 1, "too_close_to_tell": 1}, "mean_difference": 0.01, "mean_absolute_difference_as_percent_of_the_mean_size": 32.8, "mean_absolute_difference_in_changes_between_members_as_percent_of_their_mean_size": 83.8}}}]}